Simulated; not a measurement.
{"formula": "BaCa5Mg6", "space_group": "Cmmm", "property": "relaxed structure and formation energy", "method": {"name": "r²SCAN", "program": "dft", "known_error": "On alloys and other crystals with few anions or none in our tests, it missed measured formation enthalpies by 0.05 eV per atom and volumes by 1.5% on average. Its competing phases and elements may have used any of our builds. Put on one zero, their energies agreed within 0.13 meV per atom in nine of ten, but about one magnetic run in fifty ended in another state."}, "notes": ["A learned potential took the relaxation's first steps, and DFT finished it. No distortion of lower symmetry was looked for, except any that an order of spins or orbitals brings, so the crystal may be unstable against one.", "The hull is built from a list of measured and predicted phases of these elements, in the same method. Most of those were relaxed by a learned potential and then loosely by DFT, which in a few left the potential's cell as it was.", "The states at the Fermi level are averaged over about 0.1 eV.", "A label such as Ca1 counts that element's sites, in the structure's order.", "The formation energy is relative to bcc Ba, fcc Ca and hcp Mg.", "Our list of phases has no other structure of this formula, so none was compared."], "structure": {"cell": {"a": 5.723, "b": 17.144, "c": 8.073}, "sites": [["Ba", "2a", 0, 0, 0], ["Ca", "2d", 0, 0, 0.5], ["Ca", "4i", 0, 0.3317, 0], ["Ca", "4j", 0, 0.3379, 0.5], ["Mg", "4l", 0, 0.5, 0.2618], ["Mg", "8n", 0, 0.1731, 0.2648]], "relaxed_in": "r²SCAN", "before_relaxation": {"source": "a calculated one from the Alexandria database", "space_group": "Cmmm", "cell": {"a": 5.732, "b": 17.101, "c": 8.012}, "sites": [["Ba", "2a", 0, 0, 0], ["Ca", "2d", 0, 0, 0.5], ["Ca", "4i", 0, 0.3318, 0], ["Ca", "4j", 0, 0.3368, 0.5], ["Mg", "4l", 0, 0.5, 0.2622], ["Mg", "8n", 0, 0.1724, 0.2619]]}}, "values": {"formation_energy_eV_per_atom": -0.058, "energy_above_hull_meV_per_atom": 41, "cohesive_energy_eV_per_atom": 1.95, "band_gap_eV": 0.0, "states_at_fermi_level_per_eV_per_atom": 0.84, "unenhanced_sommerfeld_coefficient_mJ_per_K2_per_mol_of_atoms": 1.98, "density_g_per_cm3": 2.03, "volume_Å3_per_atom": 33.0, "magnetic_order": "none", "dimensions_of_bonding": 3, "is_polar": false, "nearest_neighbours_Å": {"Ca–Mg": 3.38, "Ba–Mg": 3.56}, "neighbours": {"Ba": "8 Mg (4 at 3.56 and 4 at 3.66 Å) and 6 Ca (2 at 4.04 and 4 at 4.06 Å)", "Ca1": "8 Mg (4 at 3.45 and 4 at 3.52 Å), 4 Ca at 3.99 Å and 2 Ba at 4.04 Å", "Ca2": "8 Mg (2 at 3.46, 4 at 3.57 and 2 at 3.58 Å), 4 Ca (2 at 4.00 and 2 at 4.04 Å) and 2 Ba at 4.06 Å", "Ca3": "8 Mg (2 at 3.38, 2 at 3.40 and 4 at 3.44 Å) and 6 Ca (2 at 3.99, 2 at 4.04 and 2 at 4.16 Å)", "Mg1": "6 Ca (2 at 3.38, 2 at 3.45 and 2 at 3.58 Å) and 2 Ba at 3.56 Å", "Mg2": "7 Ca at 3.40 to 3.57 Å and 1 Ba at 3.66 Å"}, "shortest_distances_of_other_pairs_Å": {"Mg–Mg": 3.8}, "lowest_mixture_of_other_formulas": [{"formula": "CaMg2", "space_group": "P6_3/mmc", "share_of_atoms": 0.75, "formation_energy_eV_per_atom": -0.131, "structure_is_from": "the Materials Project"}, {"formula": "Ca", "share_of_atoms": 0.167}, {"formula": "Ba", "share_of_atoms": 0.083}], "energy_above_that_mixture_meV_per_atom": 41}, "notes_on_the_results": {"notes": ["The relaxed crystal is itself among the listed phases, one from Alexandria.", "No moments survive from a start with parallel spins."]}, "run_times": {"relaxation_and_ground_state": ["The learned potential PET-MAD, first guess at the structure, which DFT may not use (12 atoms): 9 s on 4 vCPUs (AMD EPYC).", "r²SCAN single point, 3 runs (12 atoms): from 9 s (72 k-points, light settings) to 29 s (24 k-points, spin-polarised) on 4 vCPUs (AMD EPYC), summing to 55 s.", "r²SCAN single point (12 atoms, 216 k-points): 11 s on 16 vCPUs (AMD EPYC).", "r²SCAN relaxation, 2 runs (12 atoms): 11 s (120 k-points, 4 steps) and 16 s (216 k-points, 5 steps) on 16 vCPUs (AMD EPYC).", "r²SCAN single point with band energies (12 atoms, 144 k-points, bands at 118 k-points): 14 s on 16 vCPUs (AMD EPYC).", "Together these used 18 vCPU-minutes."]}}